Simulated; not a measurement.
{"formula": "Na2Y(CO3)2(OH)", "space_group": "C2/c", "property": "band gap under pressure", "method": {"name": "r²SCAN+rVV10, from cells of slightly less and more volume with the shape and atoms relaxed, at 0 K", "program": "dft", "known_error": "In our tests of r²SCAN on nine mostly stiff crystals without moments, the gap's dE/d ln V was on average 1.0 eV from the measured one and its dE/dP 7 meV per GPa, though a soft crystal's error per GPa can be many times that."}, "notes": ["The remaining notes are on the crystal's structure and ground state.", "The gap in r²SCAN+rVV10 is typically 20 to 30% too narrow, by our tests."], "caution": "Some of these results are doubtful; see the notes after them.", "values": {"gap_slope_with_pressure_meV_per_GPa": null, "gap_slope_with_log_volume_eV": null, "least_direct_gap_slope_with_log_volume_eV": null, "hydrostatic_bulk_modulus_GPa": 51.2}, "structure": {"cell": {"a": 17.3, "b": 6.081, "c": 11.176, "beta": 95.74}, "sites": [["Na", "8f", 0.11, 0.1043, 0.381], ["Na", "8f", 0.2345, 0.0907, 0.1422], ["Y", "8f", 0.0619, 0.3407, 0.6311], ["H", "8f", 0.1014, 0.3347, 0.8817], ["C", "8f", 0.0659, 0.2042, 0.1163], ["C", "8f", 0.2104, 0.4269, 0.5781], ["O", "8f", 0.0057, 0.313, 0.0689], ["O", "8f", 0.0625, 0.2605, 0.8274], ["O", "8f", 0.0819, 0.0135, 0.0798], ["O", "8f", 0.1092, 0.3005, 0.2002], ["O", "8f", 0.152, 0.4339, 0.4937], ["O", "8f", 0.2004, 0.3075, 0.6716], ["O", "8f", 0.2285, 0.0361, 0.9311]], "relaxed_in": "r²SCAN+rVV10", "starting_structure": "a calculated one from the Materials Project"}, "ground_state": {"method": "r²SCAN+rVV10", "program": "dft", "energy_above_hull_meV_per_atom": 6, "band_gap_eV": 5.37, "magnetic_order": "none"}, "notes_on_the_results": {"notes": ["With 2% less and more volume (steps of 0.02 in ln V), and the shape and atoms relaxed, the pressure changes by +1.07 and −0.97 GPa, which is a bulk modulus of 51.2 GPa. Each 1% of volume changes a by 0.45%, b by 0.17% and c by 0.39%, and the angles too.", "The r²SCAN+rVV10 gap changes by +7 meV when squeezed and by −29 meV when stretched. Those make no single slope. The squeezed side alone gives a dE/d ln V of −0.37 eV and the stretched side −1.46, and neither counts as a result.", "The least direct gap changes by +12 meV when squeezed and by −35 meV when stretched. Those make no single slope. The squeezed side alone gives a dE/d ln V of −0.61 eV and the stretched side −1.74, and neither counts as a result."]}, "run_times": {"this_property": ["r²SCAN+rVV10 relaxation in a fixed cell, 7 runs (52 atoms, 72 k-points): from 23 s (3 steps) to 3.0 min (6 steps) on 16 vCPUs, summing to 11 min.", "r²SCAN+rVV10 single point with band energies, 3 runs (52 atoms, 16 k-points, bands at 27 k-points): 26 to 33 s each on 16 vCPUs (Intel Xeon), summing to 86 s.", "Together these used 3.3 vCPU-hours."]}}